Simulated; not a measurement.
{"formula": "BiZn2O2(PO4)", "space_group": "Pnma", "property": "effective masses", "method": {"name": "r²SCAN without spin–orbit coupling or phonons, as the bare bands' conductivity masses, averaged over each edge's carriers at 300 K", "program": "The DFT code and BoltzTraP2 26.3.1", "known_error": "Without spin–orbit coupling, masses in compounds of Tl, Pb, Bi, Po or At can be far off, and in our tests on two lead chalcogenides were about four times the measured ones or more."}, "notes": ["A carrier's mass is the harmonic mean over directions.", "The distance to the next band is the least at one k-point, among the states within 0.1 eV of the edge.", "Spin–orbit coupling on its heavy atoms can change the masses markedly.", "Values are capped at 50 mₑ. A heavier mass is only rough, and the interpolation's noise can make it far too light.", "Coordinates of k are in the reciprocal axes of the conventional cell.", "The remaining notes are on the crystal's structure and ground state.", "With spin–orbit coupling a gap in r²SCAN is usually too narrow, so it needn't be nearer the real one than the gap without."], "caution": "The crystal's structure or ground state is in some doubt; see the notes after the results.", "values": {"electron_mass_mₑ": 0.91, "electron_masses_by_direction_mₑ": {"along b": 0.49, "along c": 0.83, "along a": "over 50"}, "electron_density_of_states_mass_mₑ": 2.3, "effective_density_of_conduction_states_at_300_K_per_cm3": 8.8e+19, "conduction_bottom_at": "zone-boundary point k = (0, 0, 0.5)", "distance_to_the_next_conduction_band_eV": 0.0, "hole_mass_mₑ": 1.4, "hole_masses_by_direction_mₑ": {"along b": 0.61, "along c": 3.4, "along a": 5.6}, "hole_density_of_states_mass_mₑ": 2.1, "effective_density_of_valence_states_at_300_K_per_cm3": 7.4e+19, "valence_top_at": "Γ", "distance_to_the_next_valence_band_eV": 0.0}, "structure": {"cell": {"a": 11.909, "b": 5.282, "c": 7.805}, "sites": [["Bi", "4c", 0.0994, 0.25, 0.0137], ["Zn", "4c", 0.3983, 0.25, 0.1938], ["Zn", "4c", 0.4083, 0.25, 0.7996], ["P", "4c", 0.1984, 0.25, 0.4744], ["O", "4c", 0.2449, 0.25, 0.2907], ["O", "4c", 0.293, 0.25, 0.6062], ["O", "8d", 0.0057, 0.5027, 0.8277], ["O", "8d", 0.1259, 0.0067, 0.494]], "relaxed_in": "r²SCAN", "starting_structure": "a calculated one from the Materials Project"}, "ground_state": {"method": "r²SCAN", "program": "dft", "energy_above_hull_meV_per_atom": 11, "magnetic_order": "none"}, "notes_on_the_results": {"notes": ["Electrons, whose edge lies at the zone-boundary point k = (0, 0, 0.5): 0.49 mₑ along b, 0.83 along c and 51 along a, with a harmonic mean of 0.91. Their density-of-states mass, with all bands and valleys, is 2.30 mₑ. Two bands meet at the edge.", "The remaining notes are on the crystal's structure and ground state.", "The ground state's band edges weren't searched for again with spin–orbit coupling, so its gap with that may be too wide.", "Without spin–orbit coupling, a wide gap in r²SCAN of an oxide of Bi is typically within about 10% of the measured edge of absorption."]}, "run_times": {"this_property": ["r²SCAN single point with band energies, 5 runs (40 atoms, 24 k-points): from 16 s (bands at 30 k-points) to 70 s (bands at 320 k-points) on 16 vCPUs (AMD EPYC), summing to 3.9 min.", "BoltzTraP2, band interpolation and Boltzmann transport (40 atoms, 8 bands, 343 irreducible k-points): 3 s on 4 vCPUs (AMD EPYC).", "Together these used 62 vCPU-minutes."]}}